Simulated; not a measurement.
{"formula": "K2ScNpSe4", "space_group": "P2/m", "property": "band gap", "method": {"name": "HSE06, without phonons or spin–orbit coupling", "program": "dft", "known_error": "We have no test on such magnets, and in our tests on four magnetic dioxides of actinides HSE06 missed the measured gap by 0.3 eV on average."}, "notes": ["The least direct gap is taken within one spin.", "HSE06 with spin–orbit coupling isn't set up here for magnets.", "Spin–orbit coupling, which is left out, splits a partly filled f shell, and may change this gap markedly.", "Coordinates of k are in the reciprocal axes of the conventional cell.", "The remaining notes are on the crystal's structure and ground state.", "A partly filled 5f shell has several states in r²SCAN, and a calculation can end in one that is up to 0.1 eV per atom above the lowest, with another gap and another ranking of the magnetic orders.", "The ground state's moments on neptunium are the spins alone, without the orbital moments that spin–orbit coupling brings. The real moments on neptunium, and their order, may be quite different, or they may vanish.", "r²SCAN puts the filled 5f levels of neptunium too high and the empty ones too low, so the real gap may be much wider than r²SCAN's.", "r²SCAN+rVV10 can choose the wrong magnetic order, or give one to a crystal that really has none."], "caution": "Some of these results are doubtful; see the notes after them.", "values": {"band_gap_eV": 1.25, "gap_type": "indirect, but nearly direct", "valence_top_at": "Γ", "conduction_bottom_at": "zone-boundary point k = (0.5, 0.5, −0.5)", "least_direct_gap_eV": 1.27, "least_direct_gap_at": "Γ", "band_gap_with_spin_orbit_eV": null}, "structure": {"cell": {"a": 7.177, "b": 4.14, "c": 7.914, "beta": 107.53}, "sites": [["K", "1a", 0, 0, 0], ["K", "1e", 0.5, 0.5, 0], ["Sc", "1f", 0, 0.5, 0.5], ["Np", "1g", 0.5, 0, 0.5], ["Se", "2m", 0.2184, 0, 0.7011], ["Se", "2n", 0.2469, 0.5, 0.2917]], "relaxed_in": "r²SCAN+rVV10", "starting_structure": "a calculated one from the Alexandria database"}, "ground_state": {"method": "r²SCAN+rVV10", "program": "dft", "energy_above_hull_meV_per_atom": 21, "band_gap_eV": 0.39, "magnetic_order": "ferromagnetic", "kind_of_order_is_decided_in_this_method": false}, "notes_on_the_results": {"notes": ["Both edges belong to the majority spin.", "HSE06's state is the lower of two that were found with the d or f orbitals filled differently, by 11 meV per atom.", "The remaining notes are on the crystal's structure and ground state.", "The magnetic order is undecided, since the lowest states are too close to rank with confidence.", "The gap depends on the order: in r²SCAN+rVV10 and on the same k-points, another state, with opposed spins and no net moment, has a gap that is 0.09 eV wider."]}, "run_times": {"this_property": ["HSE06 single point with band energies, 2 runs (8 atoms, 45 k-points, bands at 8 k-points, spin-polarised): 2.8 to 7.4 min each on 16 vCPUs.", "PBEsol+U single point, 3 runs (8 atoms, 12 k-points, spin-polarised): 10 to 77 s each on 4 vCPUs, summing to 1.9 min.", "PBEsol+U search for the lowest filling of the orbitals (8 atoms, 12 k-points, spin-polarised, light settings): 16 s on 4 vCPUs (Intel Xeon).", "Together these used 2.9 vCPU-hours."]}}